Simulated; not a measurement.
{"formula": "LiNO2·H2O", "space_group": "P2_1/c", "property": "band gap", "method": {"name": "HSE06, without phonons or spin–orbit coupling, but for the values that name the coupling", "program": "dft"}, "notes": ["The nitrite ion also absorbs light near 3.5 eV, by an excitation within the ion, which a band gap leaves out (in water at 354 nm: Holliman et al., 2017, Sci. Rep. 7, 11105).", "HSE06's band edges were sought on its k-mesh, at points where the ground state's bands lie at or near their edges, and where its own levels pointed to a narrower gap. So a place that symmetry doesn't fix is usually taken from those bands, and is only rough.", "Coordinates of k are in the reciprocal axes of the conventional cell."], "structure": {"cell": {"a": 3.236, "b": 14.029, "c": 6.398, "beta": 109.63}, "sites": [["Li", "4e", 0.1178, 0.1652, 0.3577], ["N", "4e", 0.2474, 0.1395, 0.7703], ["H", "4e", 0.429, 0.5369, 0.2412], ["H", "4e", 0.5808, 0.6146, 0.434], ["O", "4e", 0.1035, 0.2174, 0.6776], ["O", "4e", 0.3148, 0.0782, 0.6438], ["O", "4e", 0.4654, 0.6058, 0.2717]], "relaxed_in": "r²SCAN+rVV10", "starting_structure": "a measured one from the Crystallography Open Database"}, "values": {"band_gap_eV": 4.8, "gap_type": "indirect, but nearly direct", "valence_top_at": "near k = (0.36, 0.07, −0.68)", "conduction_bottom_at": "zone-boundary point k = (0.5, 0, 0)", "least_direct_gap_eV": 4.82, "least_direct_gap_at": "near k = (0.47, 0, 0.13)", "band_gap_with_spin_orbit_eV": 4.8}, "ground_state": {"method": "r²SCAN+rVV10", "program": "dft", "energy_above_hull_meV_per_atom": 78, "band_gap_eV": 3.22, "magnetic_order": "none"}, "notes_on_the_results": {"notes": ["Spin–orbit coupling doesn't change the gap in r²SCAN on this structure, and so is taken not to change HSE06's.", "The remaining notes are on the crystal's structure and ground state.", "Its volume ends 7% smaller than in the measured structure from which it began. The calculation leaves out thermal and zero-point expansion."], "on_the_method": {"known_error": "In our tests on crystals other than halides to which it gave 4 to 6 eV, HSE06 missed 14 measured band gaps by 0.4 eV on average, nearly always too narrow, and 28 edges of absorption by as much, either way."}}, "run_times": {"this_property": ["HSE06 single point with band energies (28 atoms, 20 k-points, bands at 8 k-points): 25 s on 16 vCPUs (AMD EPYC).", "r²SCAN single point (28 atoms, 36 k-points): 9 s on 4 vCPUs (AMD EPYC).", "r²SCAN single point (28 atoms, 140 k-points): 9 s on 16 vCPUs (AMD EPYC).", "r²SCAN single point with band energies, 3 runs (28 atoms, 36 k-points): from 6 s (bands at 32 k-points) to 16 s (bands at 95 k-points) on 16 vCPUs (AMD EPYC), summing to 29 s.", "r²SCAN+SOC single point with band energies (28 atoms, 36 k-points, with a search for the band edges over many further k-points): 13 s on 16 vCPUs (AMD EPYC).", "Together these used 21 vCPU-minutes.", "Of these, the runs added for a study of the band edges with spin–orbit coupling (methods run: r²SCAN, r²SCAN+SOC) used 14 vCPU-minutes.", "A calculation may also rest on runs that weren't added for it."]}}